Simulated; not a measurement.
{"formula": "NiPdP", "space_group": "P-62m", "property": "Bader charges", "method": {"name": "r²SCAN, with Bader's analysis of the density", "program": "our DFT code", "known_error": "In our tests on over 100 crystals, our DFT code's and VASP's mean charges of an element differed by 0.01 e in the median, and by about 0.3 e at most, in perchlorates, where our DFT code's match a calculation with all the electrons."}, "notes": ["Sites are numbered by element in the order of the structure's list, and are given only where an element's atoms differ by 0.05 e or more.", "A Bader charge is not an oxidation state: in a salt it's usually smaller, and in an alloy it also counts how the atoms share the space.", "Our own script averages the atoms' charges, and gives any maximum of the density on a bond between two like atoms of a non-metal or metalloid to those atoms.", "Electrons between the atoms, as in an electride, count as an atom's unless the density has a maximum there.", "The remaining notes are on the crystal's structure and ground state.", "A real form can lie above another if it is made at high pressure or temperature. DFT can also misrank two forms, as r²SCAN puts rutile above anatase, and hcp Co above bcc."], "caution": "The crystal's structure or ground state is in some doubt; see the notes after the results.", "structure": {"cell": {"a": 5.978, "c": 3.628}, "sites": [["Ni", "3f", 0.2535, 0, 0], ["Pd", "3g", 0.5945, 0, 0.5], ["P", "1b", 0, 0, 0.5], ["P", "2c", "1/3", "2/3", 0]], "relaxed_in": "r²SCAN", "starting_structure": "a calculated one from the Materials Project"}, "values": {"mean_charges_e": {"Ni": 0.24, "Pd": 0.05, "P": -0.28}, "charges_of_unlike_sites_e": {"P1": -0.34, "P2": -0.26}, "mean_basin_volumes_Å3": {"Ni": 10.0, "Pd": 14.2, "P": 13.1}}, "ground_state": {"method": "r²SCAN", "program": "our DFT code", "energy_above_hull_meV_per_atom": 47, "magnetic_order": "none"}, "notes_on_the_results": {"notes": ["The remaining notes are on the crystal's structure and ground state.", "Another structure of this formula, one built by analogy with a form of CoPdP, in space group P4/nmm, lies 15 meV per atom below the crystal."]}, "run_times": {"this_property": ["Our DFT code, r²SCAN single point with Bader charges (9 atoms, 1,134 k-points): 44 s on 4 vCPUs (AMD EPYC)."]}}